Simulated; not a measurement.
{"formula": "Ba2Ge", "space_group": "Pnma", "property": "point defect", "of": {"defect": "interstitial Ba"}, "method": {"name": "r²SCAN supercell at one k-point, searched from several starting structures in PBEsol, corrected for its size, and set against HSE06's band edges", "program": "VASP 6.6.1, with our DFT code for the band edges and the permittivity, and pydefect 0.10.1 for the correction", "known_error": "This sort of defect wasn't checked systematically, but donors' levels deeper than 0.1 eV were 0.4 eV from measured ones on average, and anion vacancies' 0.6 eV; formation energies were 0.5 eV off for Schottky and Frenkel pairs, nearly all in halides, and a like calculation of neutral oxygen vacancies was 0.8 eV off."}, "notes": ["Charges from +2 to 0 were calculated, in a supercell of 48 atoms whose images lie 13.2 Å apart. There, at one mean-value k-point, away from Γ, VASP relaxed nine defect structures with PBEsol, and then, with r²SCAN, the best at each charge that the defect held. A relaxation stops, often at its first step in the second functional, once it is predicted to gain under 4 meV more in the first or 8 meV in the second, and that gain is counted. One that runs out of steps may have up to 50 meV left. The size correction (after Kumagai and Oba) uses a static permittivity of 25 to 38 by axis, from our DFT code's perturbation theory with r²SCAN. That functional gives this crystal a direct gap of only 0.19 eV, so the permittivity is a rough one, from a coarse k-mesh that avoids the points of high symmetry.", "Only its likeliest places were calculated, so a lower one may have been missed. Only the nearest neighbours are listed, so longer bonds may be left out."], "caution": "Some of these results are doubtful; see the notes after them.", "values": {"host_band_gap_eV": 0.31, "stable_charges": [2, 1, 0], "further_charges_may_be_stable": true, "transition_levels": [{"charges": "+2/+1", "above_valence_band_eV": 0.3, "below_conduction_band_eV": 0.02, "kind": "shallow donor"}, {"charges": "+1/0", "above_valence_band_eV": 0.31, "below_conduction_band_eV": 0.0, "kind": "shallow donor"}], "formation_energy_with_fermi_level_at_valence_band_top_eV": {"+2": 1.3, "+1": 1.6, "0": 1.9}, "formation_energy_with_fermi_level_in_mid_gap_eV": 1.61, "growth_for_these_energies": {"favours_the_defect": "most", "chemical_potentials_from_elements_at_0_K_eV": {"Ba": 0.0}, "in_equilibrium_with": ["elemental Ba"]}, "opposite_growth": {"chemical_potentials_from_elements_at_0_K_eV": {"Ba": -0.48}, "in_equilibrium_with": ["solid BaGe from the Materials Project"], "adds_to_formation_energy_eV": 0.48}}, "structure": {"cell": {"a": 8.485, "b": 5.443, "c": 10.143}, "sites": [["Ba", "4c", 0.0173, 0.25, 0.1716], ["Ba", "4c", 0.1466, 0.25, 0.5846], ["Ge", "4c", 0.2491, 0.25, 0.9017]], "relaxed_in": "r²SCAN", "starting_structure": "a measured one from the Crystallography Open Database"}, "ground_state": {"method": "r²SCAN", "program": "our DFT code", "energy_above_hull_meV_per_atom": 0, "magnetic_order": "none"}, "notes_on_the_results": {"notes": ["Aligned by the mean electrostatic potential, HSE06's valence-band top lies 0.15 eV below r²SCAN's, and its conduction-band bottom 0.01 eV above r²SCAN's, whose gap is 0.15 eV with the supercell's settings. Unless it is said below, a deep level stays put while those edges move, so its depth changes by that edge's shift.", "The level (+2/+1) is shallow: no deeper state of its electron was found by a search that began in PBEsol, and a hydrogen-like model with a calculated band mass of 0.28 free-electron masses binds it by roughly 0.015 eV. The level (+1/0) is shallow: no deeper state of its electron was found by a search that began in PBEsol, and a hydrogen-like model with a calculated band mass of 0.28 free-electron masses binds it by under 0.01 eV.", "At a charge of +2, it has 4 Ba at 3.17 to 3.47 Å and 4 Ge at 3.17 to 3.42 Å, and 2 Ba atoms have moved 0.7 to 0.9 Å away from it.", "At a charge of 0 it or the atoms near it can rearrange, but the best such structure that was found misses being stable by 0.78 eV where it comes nearest: it has 5 Ba at 3.12 to 3.50 Å and 3 Ge at 3.26 to 3.43 Å, and one Ba atom has moved 1.3 Å away from it.", "No run was made at a negative charge, since the search stops where PBEsol shows no level of the defect's own for more electrons, so such a state isn't ruled out.", "The remaining notes are on the crystal's structure and ground state.", "In r²SCAN, a gap as narrow as this crystal's is often half the real one, or less."]}, "run_times": {"this_property": ["Our DFT code, r²SCAN single point, 2 runs (12 atoms): 12 s (24 k-points) and 19 s (90 k-points) on 4 vCPUs (AMD EPYC).", "Our DFT code, HSE06 single point with band energies, 2 runs (12 atoms, 32 k-points): 1.9 min (bands at 2 k-points) and 2.0 min (bands at 4 k-points) on 32 vCPUs (AMD EPYC).", "Our DFT code, r²SCAN single point with band energies (12 atoms, 54 k-points, bands at 4 k-points): 17 s on 4 vCPUs (AMD EPYC).", "Our DFT code, r²SCAN DFPT permittivity and Born charges with their ground state (12 atoms, 24 k-points): 3.1 min on 16 vCPUs (AMD EPYC).", "Our DFT code, r²SCAN DFPT Γ-point phonons with their ground state (12 atoms, 24 k-points): 9.8 min on 16 vCPUs (AMD EPYC).", "pydefect, finite-size charge corrections, 7 runs: 2 to 3 s each on 4 vCPUs (AMD EPYC), summing to 16 s.", "Its runs, timed or not, include those on the perfect crystal, and any on an element, but not those behind its hull of competing phases."]}}